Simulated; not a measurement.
{"formula": "AgSb5", "space_group": "Cmmm", "property": "Bader charges", "method": {"name": "r²SCAN+rVV10, with Bader's analysis of the density", "program": "our DFT code", "known_error": "In our tests on over 100 crystals, our DFT code's and VASP's mean charges of an element differed by 0.01 e in the median, and by about 0.3 e at most, in perchlorates, where our DFT code's match a calculation with all the electrons."}, "notes": ["Sites are numbered by element in the order of the structure's list, and are given only where an element's atoms differ by 0.05 e or more.", "A Bader charge is not an oxidation state: in a salt it's usually smaller, and in an alloy it also counts how the atoms share the space.", "Our own script averages the atoms' charges, and gives any maximum of the density on a bond between two like atoms of a non-metal or metalloid to those atoms.", "Electrons between the atoms, as in an electride, count as an atom's unless the density has a maximum there.", "The values leave out spin–orbit coupling."], "values": {"mean_charges_e": {"Ag": -0.02, "Sb": 0.0}, "charges_of_unlike_sites_e": {"Sb1": -0.03, "Sb2": 0.02, "Sb3": 0.01}, "mean_basin_volumes_Å3": {"Ag": 22.8, "Sb": 28.2}}, "structure": {"cell": {"a": 4.289, "b": 12.796, "c": 5.976}, "sites": [["Ag", "2a", 0, 0, 0], ["Sb", "2d", 0, 0, 0.5], ["Sb", "4i", 0, 0.3322, 0], ["Sb", "4j", 0, 0.3329, 0.5]], "relaxed_in": "r²SCAN+rVV10", "starting_structure": "a calculated one from the Alexandria database"}, "ground_state": {"method": "r²SCAN+rVV10", "program": "our DFT code", "energy_above_hull_meV_per_atom": 103, "magnetic_order": "none"}, "run_times": {"this_property": ["Our DFT code, r²SCAN+rVV10 single point with Bader charges (6 atoms, 540 k-points): 26 s on 4 vCPUs (Intel Xeon)."]}}